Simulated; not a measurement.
{"formula": "CaYAl3O7", "space_group": "P2_1", "property": "band gap under pressure", "method": {"name": "r²SCAN, from cells of slightly less and more volume with the shape and atoms relaxed, at 0 K", "program": "dft", "known_error": "In our tests of r²SCAN on nine mostly stiff crystals without moments, the gap's dE/d ln V was on average 1.0 eV from the measured one and its dE/dP 7 meV per GPa, though a soft crystal's error per GPa can be many times that."}, "notes": ["The remaining notes are on the crystal's structure and ground state.", "The gap in r²SCAN is typically 20 to 30% too narrow, by our tests."], "caution": "The crystal's structure or ground state is in some doubt; see the notes after the results.", "structure": {"cell": {"a": 5.044, "b": 7.675, "c": 7.693, "beta": 90.68}, "sites": [["Ca", "2a", 0.0224, 0, 0.0817], ["Y", "2a", 0.0063, 0.6798, 0.4053], ["Al", "2a", 0.4621, 0.1967, 0.8902], ["Al", "2a", 0.4545, 0.4851, 0.6027], ["Al", "2a", 0.5007, 0.8398, 0.7414], ["O", "2a", 0.2028, 0.9839, 0.4044], ["O", "2a", 0.1964, 0.6991, 0.1276], ["O", "2a", 0.2769, 0.4216, 0.4126], ["O", "2a", 0.2976, 0.0064, 0.8197], ["O", "2a", 0.3068, 0.3491, 0.7543], ["O", "2a", 0.3019, 0.6874, 0.6325], ["O", "2a", 0.3246, 0.2351, 0.093]], "relaxed_in": "r²SCAN", "starting_structure": "a calculated one from the Materials Project"}, "values": {"gap_slope_with_pressure_meV_per_GPa": 26.7, "gap_slope_with_log_volume_eV": -3.27, "least_direct_gap_slope_with_log_volume_eV": -2.66, "hydrostatic_bulk_modulus_GPa": 123}, "ground_state": {"method": "r²SCAN", "program": "dft", "energy_above_hull_meV_per_atom": 30, "band_gap_eV": 4.96, "magnetic_order": "none"}, "notes_on_the_results": {"notes": ["With 2% less and more volume (steps of 0.02 in ln V), and the shape and atoms relaxed, the pressure changes by +2.56 and −2.34 GPa, which is a bulk modulus of 123 GPa. Each 1% of volume changes a by 0.35%, b by 0.34% and c by 0.31%, and the angles too.", "The r²SCAN gap changes by +65 meV when squeezed and by −66 meV when stretched, so dE/d ln V is −3.27 eV and dE/dP is 26.7 meV per GPa.", "The least direct gap changes by +52 meV when squeezed and by −54 meV when stretched, so its dE/d ln V is −2.66 eV and its dE/dP is 21.7 meV per GPa.", "The remaining notes are on the crystal's structure and ground state.", "Learned potentials relaxed some other structures of this formula and put them higher, and DFT didn't calculate them, so one may still be lower."]}, "run_times": {"this_property": ["r²SCAN relaxation in a fixed cell, 7 runs (24 atoms, 128 k-points): from 25 s to 46 s (both of those: 5 steps) on 16 vCPUs (AMD EPYC), summing to 3.8 min.", "r²SCAN single point with band energies, 3 runs (24 atoms, 45 k-points, bands at 59 k-points): 12 to 14 s each on 16 vCPUs (AMD EPYC), summing to 40 s.", "Together these used 71 vCPU-minutes."]}}